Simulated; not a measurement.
{"formula": "Cs2LiCeCl6", "space_group": "Fm-3m", "property": "relaxed structure and formation energy", "method": {"name": "r²SCAN+U (U = 1 eV on Ce)", "program": "dft", "known_error": "On oxides and halides of Ce and uranium in our tests, it missed measured formation enthalpies by 0.04 eV per atom on average."}, "notes": ["A learned potential took the relaxation's first steps, and DFT finished it. No distortion of lower symmetry was looked for, except any that an order of spins or orbitals brings, so the crystal may be unstable against one.", "The hull is built from a list of measured and predicted phases of these elements, in the same method. Most of those were relaxed by a learned potential and then loosely by DFT, which in a few left the potential's cell as it was.", "The energies of the metals with a U, and of O₂, F₂ and Cl₂, each have a shift that is fitted to measured formation enthalpies.", "The formation energy is relative to bcc Cs, bcc Li, Ce's fitted energy and Cl₂'s fitted energy.", "Our list of phases has no other structure of this formula, so none was compared.", "The electrons with a U may settle in several states, and this is the lowest that a search found in this cell. The moment on Ce is the spin alone, without the orbital moment, which opposes the spin and is usually larger.", "In our tests on UO₂, CeO₂ and CeF₃, the gap in r²SCAN+U was about 1 to 3 eV too narrow (against the measured gaps in Chen and Kaltsoyannis, J. Phys. Chem. C 126, 11426, 2022; Lukens et al., Chemical Science, 2023; and Itoh et al., Journal of Luminescence, 2009).", "r²SCAN+U can choose the wrong magnetic order, or give one to a crystal that really has none."], "caution": "Some of these results are doubtful; see the notes after them.", "values": {"formation_energy_eV_per_atom": -2.446, "energy_above_hull_meV_per_atom": 1, "band_gap_eV": 2.15, "gap_is_direct": true, "least_direct_gap_eV": 2.15, "density_g_per_cm3": 3.4, "volume_Å3_per_atom": 30.53, "magnetic_order": "ferromagnetic", "kind_of_order_is_decided_in_this_method": false, "net_moment_μB_per_formula_unit": 1.0, "dimensions_of_bonding": 3, "is_polar": false, "nearest_neighbours_Å": {"Li–Cl": 2.6, "Ce–Cl": 2.75, "Cs–Cl": 3.78}, "neighbours": {"Cs": "12 Cl at 3.78 Å [CsCl₁₂ cuboctahedron]", "Li": "6 Cl at 2.60 Å [LiCl₆ octahedron]", "Ce": "6 Cl at 2.75 Å [CeCl₆ octahedron]", "Cl": "1 Li at 2.60 Å, 1 Ce at 2.75 Å and 4 Cs at 3.78 Å"}, "lowest_mixture_of_other_formulas": [{"formula": "Cs2CeCl5", "space_group": "Pnma", "share_of_atoms": 0.8, "formation_energy_eV_per_atom": -2.544, "structure_is_by_analogy": true}, {"formula": "LiCl", "space_group": "Fm-3m", "share_of_atoms": 0.2, "formation_energy_eV_per_atom": -2.059, "structure_is_from": "the Materials Project"}], "energy_above_that_mixture_meV_per_atom": 1}, "structure": {"cell": {"a": 10.689}, "sites": [["Cs", "8c", 0.25, 0.25, 0.25], ["Li", "4a", 0, 0, 0], ["Ce", "4b", 0.5, 0.5, 0.5], ["Cl", "24e", 0.2429, 0, 0]], "relaxed_in": "r²SCAN+U (U = 1 eV on Ce)", "before_relaxation": {"source": "a calculated one from the Open Quantum Materials Database", "space_group": "Fm-3m", "cell": {"a": 10.751}, "sites": [["Cs", "8c", 0.25, 0.25, 0.25], ["Li", "4a", 0, 0, 0], ["Ce", "4b", 0.5, 0.5, 0.5], ["Cl", "24e", 0.2426, 0, 0]]}}, "notes_on_the_results": {"notes": ["Through its 6 Cl, Li shares corners with 6 Ce. Through its 6 Cl, Ce shares corners with 6 Li. That count leaves out Cs.", "The relaxed crystal is itself among the listed phases, one built by analogy with a form of Cs₂LiNdCl₆.", "The magnetic order is undecided, since the lowest states are too close to rank with confidence. The spins lie 7.6 Å or more apart and hardly couple, so they would be paramagnetic at all but the lowest temperatures.", "Occupations of the f shells' natural orbitals, out of 1 for each spin, with U = 1 eV on Ce: Ce, majority 1.00, 0.03 × 3, 0.01 × 3 and minority 0.02 × 3, 0.01 × 3, 0.00.", "The band gap is direct, at L. Both edges of the gap belong to the majority spin. The valence bands are as high at W, to within 0.01 eV."]}, "run_times": {"relaxation_and_ground_state": ["The learned potential PET-MAD, first guess at the structure, which DFT may not use (10 atoms): 7 s on 4 vCPUs (AMD EPYC).", "r²SCAN+U single point, 11 runs: from 4 s (10 atoms, 3×3×3 k-mesh, light settings) to 30 s (10 atoms, 5×5×5 k-mesh, spin-polarised) on 4 vCPUs, summing to 2.9 min.", "r²SCAN+U single point (20 atoms, 64 k-points, spin-polarised): 14 s on 16 vCPUs (AMD EPYC).", "r²SCAN+U search for the lowest filling of the orbitals, 2 runs (10 atoms, 2×2×2 k-mesh, spin-polarised, light settings): 6 to 7 s each on 4 vCPUs (AMD EPYC).", "r²SCAN+U relaxation (10 atoms, 3×3×3 k-mesh, spin-polarised, 4 steps): 25 s on 4 vCPUs (AMD EPYC).", "r²SCAN+U single point with band energies, 2 runs (10 atoms, 128 k-points, spin-polarised): 23 s (bands at 20 k-points) and 23 s (bands at 16 k-points) on 4 vCPUs (AMD EPYC).", "Together these used 21 vCPU-minutes."]}}